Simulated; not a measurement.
{"formula": "LiSrGa", "space_group": "I4/mmm", "property": "plasma frequency and Fermi velocity", "method": {"name": "r²SCAN", "program": "The DFT code and BoltzTraP2 26.3.1", "known_error": "In our tests on 28 metals, its plasma frequencies missed the measured ones by 13% in the median and were mostly too high, most of all in the magnets Fe and FeSn, at 1.7 and 2.6 times the measured."}, "notes": ["BoltzTraP2 interpolated the bands from 153 irreducible k-points. The sums over the Fermi surface are at 300 K, without spin–orbit coupling. The plasma frequency is Drude's, unscreened. All electrons are taken to have one mean free path λ, which isn't calculated. Correlations that make electrons heavier are left out."], "values": {"plasma_frequency_eV": 3.17, "rms_fermi_velocity_1e5_m_per_s": 5.57, "resistivity_times_mean_free_path_1e-16_ohm_m2": 28.4, "lowest_plasma_frequency_eV": 1.47, "highest_plasma_frequency_eV": 3.74, "resistivity_times_mean_free_path_along_best_axis_1e-16_ohm_m2": 20.6, "resistivity_times_mean_free_path_along_worst_axis_1e-16_ohm_m2": 120}, "structure": {"cell": {"a": 4.731, "c": 14.099}, "sites": [["Li", "4c", 0, 0.5, 0], ["Sr", "4e", 0, 0, 0.1717], ["Ga", "4e", 0, 0, 0.4084]], "relaxed_in": "r²SCAN", "starting_structure": "a calculated one from the Open Quantum Materials Database"}, "ground_state": {"method": "r²SCAN", "program": "dft", "energy_above_hull_meV_per_atom": 0, "magnetic_order": "none"}, "notes_on_the_results": {"notes": ["The plasma frequency is 3.74 eV in the ab plane and 1.47 along c, with a root mean square of 3.17. On their own k-mesh, these sums have 0.33 states per eV and atom at the Fermi level.", "The resistivity times λ is 20.6 × 10⁻¹⁶ Ω m² in the ab plane and 120 along c, with a harmonic mean of 28.4."]}, "run_times": {"this_property": ["r²SCAN single point with band energies, 2 runs (6 atoms, 288 k-points): 13 s (bands at 60 k-points) and 14 s (bands at 153 k-points) on 4 vCPUs (Intel Xeon).", "r²SCAN single point with band energies (6 atoms, 288 k-points, bands at 320 k-points): 7 s on 16 vCPUs (Intel Xeon).", "BoltzTraP2, band interpolation and Boltzmann transport, 2 runs (6 atoms, 4 bands): 4 s (60 irreducible k-points) and 4 s (153 irreducible k-points) on 4 vCPUs (AMD EPYC).", "Together these used 4.2 vCPU-minutes."]}}